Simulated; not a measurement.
{"material": "Ir(001) on SiO₂(101) (α-cristobalite structure)", "family": "metal films on oxides and halides", "design": {"metal": "Ir(001)", "substrate": "cristobalite-SiO2(101)"}, "interface": "Ir(001) on SiO₂(101) (α-cristobalite structure)", "metal_structure": "fcc", "model": "A clean film on a clean face, at 0 K. It is strained to a common cell with at least six of its atoms to a layer, and never to a smaller one or a multiple of that, even where the two lattices match, so it usually meets the face at many different sites. The work of adhesion is the work to part them, or twice the metal's surface energy if that is less. The contact angle follows from it by the Young–Dupré equation.", "method": "r²SCAN+rVV10 with PAW, in the DFT code. The learned potential PET-MAD searched for the face's reconstruction and the film's placing, and DFT relaxed the lowest that it found, with the ceramic's lower half held and the film's outer layers rigid. There is no dipole correction. The search had left different reconstructions on the slab's top and its underside, and the film was laid on each. The first is the top's, and the second is the underside's, copied to the top. The work is counted from the more stable interface, which is the second, to the lower of the two bare slabs and of the two free films. The structures, the distances and the work before the sides relax are that interface's. The ceramic's surface energy is that of a slab with the lower of those two reconstructions on both sides, by r²SCAN+rVV10, with its own PAW datasets and a smooth cutoff centred on 540 eV. Each material's crystal, the ceramic's surface energy and the metal's were calculated once beforehand, and aren't among this design's timed runs. The crystals are from the DFT code, and a surface energy whose method isn't given above is from the DFT code.", "check_against_measurements": {"summary": "The work of adhesion was compared with published wetting, mostly read at second hand (Harding 1970, Ogino 1973, Li 1992, Gladkikh 2015, and others). Nearly all is of liquid drops, whose works were divided by 0.78, the median ratio of the liquids' measured tensions to the calculated surface energies. On 46 pairs, changes were 0.73 J/m² off, against 0.84 for predicting none, but changes of substrate alone were no better than predicting none, and Fe, Co and Ni on silica came out about 1 J/m² too low. So the least change is supported only for a change of metal. A single contact angle, fitted to all pairs, does better, at 0.60. Pairs that reacted in the laboratory were left out, though some are allowed here, such as Ti on MgO. The angle was not scored, and the height and the barrier are unchecked. Three pairs that were found later, on Y₂O₃ and BaTiO₃, were missed by 0.4 to 0.6 J/m², and leave those figures nearly as they are. Only 16 of the listed crystals were compared, so the rest are unchecked, as are films of Sb, Bi and compounds.", "properties": {"work of adhesion": {"bar": "missed, with an error in a change of 0.73 J/m² where at most 0.45 was allowed, and 73% of signs right where 80% were needed", "least_change_taken_as_resolved": "0.8 J/m²"}}, "failed": {"a work of adhesion's change between two substrates": "an error in a change of 0.68 J/m², against a bar of 0.45 and 0.60 for predicting no change"}}, "caution": "Some of these results are doubtful; see the notes after them.", "work_of_adhesion_J_per_m2": null, "work_to_part_J_per_m2": null, "work_to_part_before_sides_relax_J_per_m2": null, "work_to_part_by_PET_MAD_J_per_m2": null, "given_back_as_sides_relax_J_per_m2": null, "contact_angle_degrees": null, "metal_surface_energy_J_per_m2": 3.55, "ceramic_surface_energy_mean_of_both_faces_J_per_m2": 0.78, "first_layer_above_highest_ceramic_atom_angstrom": null, "first_layer_to_nearest_ceramic_atom": null, "in_the_top_angstrom_of_a_cell_of_the_bare_face": "1 O, for the reconstruction under the film", "area_angstrom2": 122.5, "film_principal_strains": [0.0656, -0.023], "angle_as_laid_between_film_shortest_in_plane_bond_and_face_shortest_repeat_degrees": 23.1, "k_mesh": [3, 2, 1], "electron_barrier_with_HSE06_edges_eV": null, "ceramic_HSE06_gap_on_its_mesh_eV": 7.63, "barrier_range_over_the_middle_atoms_eV": null, "barrier_definition": "The bulk's HSE06 conduction edge, lined up on the electrostatic potential at the slab's middle atoms, less the slab's r²SCAN+rVV10 Fermi level. The range is the span of those atoms' line-ups. That span is between single sites of a thin, relaxed slab, and isn't the mean's error. In 173 test designs the innermost atoms alone moved the mean by at most about 0.25 eV.", "crystals": ["SiO₂ is indexed in P41212, with a = 4.897 Å, c = 6.746 Å, as DFT relaxed it. It started from the Crystallography Open Database's entry 9009686, which PET-MAD relaxed first."], "structure_relaxed_by_PET_MAD": {"cell_angstrom": [[-8.336, 4.897, 0.0], [-8.336, -9.794, 0.0], [0.0, 0.0, 34.573]], "elements": ["O", "O", "O", "O", "O", "O", "Si", "Si", "Si", "O", "O", "O", "Si", "Si", "Si", "O", "O", "O", "O", "O", "O", "Si", "Si", "Si", "O", "O", "O", "Si", "Si", "Si", "O", "O", "O", "O", "O", "O", "O", "O", "O", "O", "O", "O", "Si", "Si", "Si", "O", "O", "O", "Si", "Si", "Si", "O", "O", "O", "O", "O", "O", "Si", "Si", "Si", "O", "O", "O", "Si", "Si", "Si", "O", "O", "O", "O", "O", "O", "O", "O", "O", "O", "O", "O", "Si", "Si", "Si", "O", "O", "O", "Si", "Si", "Si", "O", "O", "O", "O", "O", "O", "Si", "Si", "Si", "O", "O", "O", "Si", "Si", "Si", "O", "O", "O", "O", "O", "O", "O", "O", "O", "O", "O", "O", "Si", "Si", "Si", "O", "O", "O", "Si", "Si", "Si", "O", "O", "O", "O", "O", "O", "Si", "Si", "Si", "O", "O", "O", "Si", "Si", "Si", "O", "O", "O", "O", "O", "O", "Ir", "Ir", "Ir", "Ir", "Ir", "Ir", "Ir", "Ir", "Ir", "Ir", "Ir", "Ir", "Ir", "Ir", "Ir", "Ir", "Ir", "Ir", "Ir", "Ir", "Ir", "Ir", "Ir", "Ir", "Ir", "Ir", "Ir", "Ir", "Ir", "Ir", "Ir", "Ir", "Ir", "Ir", "Ir", "Ir", "Ir", "Ir", "Ir", "Ir", "Ir", "Ir", "Ir", "Ir", "Ir", "Ir", "Ir", "Ir", "Ir", "Ir", "Ir", "Ir", "Ir", "Ir", "Ir", "Ir", "Ir", "Ir", "Ir", "Ir", "Ir", "Ir", "Ir", "Ir"], "positions_angstrom": [[-13.863, -2.092, 5.5], [-5.527, 2.805, 5.5], [-5.527, -2.092, 5.5], [-7.74, -3.398, 6.55], [-7.74, -8.296, 6.55], [-7.74, 1.498, 6.55], [-8.752, -3.938, 7.697], [-8.752, -8.835, 7.697], [-8.752, 0.959, 7.697], [-9.179, -0.573, 7.425], [-9.18, -5.47, 7.425], [-0.844, -0.573, 7.425], [-13.265, -1.136, 6.72], [-13.265, -6.033, 6.72], [-4.929, -1.136, 6.72], [-13.737, -4.517, 6.678], [-5.401, 0.38, 6.678], [-5.401, -4.517, 6.678], [-14.009, -2.089, 7.857], [-5.673, 2.808, 7.857], [-5.673, -2.089, 7.857], [-14.497, -3.112, 6.639], [-6.161, 1.785, 6.639], [-6.161, -3.112, 6.639], [-10.084, -3.034, 7.692], [-10.084, -7.931, 7.692], [-10.084, 1.863, 7.692], [-10.458, -1.474, 7.845], [-10.458, -6.371, 7.845], [-2.122, -1.474, 7.845], [-11.669, -1.141, 6.838], [-11.669, -6.038, 6.838], [-3.333, -1.141, 6.838], [-7.99, -8.707, 9.103], [-7.99, 1.087, 9.103], [-7.99, -3.81, 9.103], [-10.878, -1.165, 9.364], [-10.878, -6.062, 9.364], [-2.543, -1.165, 9.364], [-14.089, -3.881, 10.438], [-5.753, 1.016, 10.438], [-5.753, -3.881, 10.438], [-15.674, -4.156, 10.53], [-7.338, 0.741, 10.53], [-7.338, -4.156, 10.53], [-7.6, -5.707, 10.88], [-7.6, 4.087, 10.88], [-7.6, -0.81, 10.88], [-11.242, -1.03, 10.928], [-11.242, -5.927, 10.928], [-2.906, -1.03, 10.928], [-11.613, -4.384, 11.217], [-3.278, 0.513, 11.217], [-11.613, 0.513, 11.217], [-12.52, -1.937, 11.312], [-12.52, -6.834, 11.312], [-4.184, -1.937, 11.312], [-12.93, -3.488, 11.488], [-4.594, 1.408, 11.488], [-4.594, -3.488, 11.488], [-8.035, -8.143, 11.67], [-8.035, 1.65, 11.67], [-8.035, -3.246, 11.67], [-8.396, -1.706, 11.965], [-8.396, -6.602, 11.965], [-8.396, 3.191, 11.965], [-9.984, -1.459, 11.833], [-9.984, -6.356, 11.833], [-1.648, -1.459, 11.833], [-13.484, -3.765, 12.987], [-5.103, 1.14, 13.008], [-5.114, -3.707, 13.004], [-7.96, -6.218, 13.47], [-7.968, 3.579, 13.474], [-7.957, -1.326, 13.474], [-11.352, -3.888, 14.504], [-3.117, 1.085, 14.763], [-11.427, 1.068, 14.728], [-12.947, -4.133, 14.455], [-4.683, 0.795, 14.52], [-4.663, -4.091, 14.493], [-4.982, -5.655, 14.733], [-13.267, -5.673, 14.825], [-4.985, -0.757, 14.857], [-8.494, -1.03, 14.962], [-8.455, -5.927, 14.973], [-8.492, 3.897, 14.962], [-8.843, -4.37, 15.164], [-8.919, -9.247, 15.121], [-8.901, 0.522, 15.13], [-9.789, -1.931, 15.323], [-9.769, -6.788, 15.361], [-9.768, 2.989, 15.363], [-10.152, -3.493, 15.5], [-10.148, -8.333, 15.615], [-10.135, 1.439, 15.605], [-13.697, -3.222, 15.563], [-5.548, 1.683, 15.559], [-5.502, -3.226, 15.574], [-5.661, -6.568, 15.873], [-5.724, 3.243, 15.925], [-5.737, -1.678, 15.949], [-7.246, -6.318, 15.97], [-7.284, 3.604, 15.988], [-7.312, -1.364, 16.012], [-10.634, -3.725, 17.025], [-2.062, 1.28, 17.211], [-10.406, 1.236, 17.193], [-13.338, -1.284, 17.295], [-13.454, -6.264, 17.394], [-5.145, -1.384, 17.428], [-9.78, -3.568, 19.516], [-9.808, -8.56, 19.807], [-9.75, 1.253, 19.779], [-11.017, -3.955, 18.558], [-2.611, 0.951, 18.68], [-10.907, 0.937, 18.683], [-11.307, -0.614, 18.853], [-11.379, -5.5, 18.832], [-3.005, -0.606, 18.791], [-6.967, -5.646, 19.692], [-15.274, -5.684, 20.09], [-6.882, -0.775, 19.912], [-15.917, -4.824, 18.839], [-7.34, 0.431, 18.882], [-7.464, -4.616, 18.49], [-7.679, -7.082, 19.63], [-7.688, 2.721, 20.379], [-7.642, -2.154, 19.692], [-8.212, -8.563, 19.831], [-8.182, 1.239, 20.049], [-8.194, -3.649, 19.619], [-12.282, -3.037, 18.976], [-3.909, 1.846, 19.039], [-3.862, -3.052, 19.04], [-12.653, -1.488, 18.726], [-12.697, -6.42, 18.79], [-4.32, -1.528, 18.793], [-5.388, -5.876, 19.839], [-13.704, -5.94, 19.982], [-5.306, -1.03, 20.001], [-15.808, -4.464, 21.136], [-7.615, 0.091, 21.165], [-7.636, -4.643, 20.832], [-18.198, -5.248, 23.486], [-20.769, -6.457, 23.476], [-23.336, -7.708, 23.462], [-13.977, -0.345, 23.482], [-16.642, -1.551, 23.462], [-19.204, -2.794, 23.476], [-21.782, -4.005, 23.485], [-24.452, -5.253, 23.366], [-27.043, -6.47, 23.466], [-17.666, 0.885, 23.481], [-20.249, -0.342, 23.476], [-22.826, -1.602, 23.493], [-25.494, -2.755, 23.496], [-19.724, -8.909, 23.472], [-21.269, 2.117, 23.47], [-15.53, -4.002, 23.362], [-16.324, -5.832, 25.26], [-18.968, -7.079, 25.29], [-21.547, -8.298, 25.28], [-12.176, -0.953, 25.282], [-14.828, -2.223, 25.228], [-17.355, -3.392, 25.249], [-19.992, -4.625, 25.291], [-22.631, -5.857, 25.246], [-25.156, -7.03, 25.232], [-15.823, 0.271, 25.263], [-18.435, -0.952, 25.284], [-21.014, -2.171, 25.289], [-23.658, -3.416, 25.258], [-26.223, -4.618, 25.258], [-19.463, 1.5, 25.28], [-22.099, 0.265, 25.253], [-18.168, -5.237, 27.155], [-20.773, -6.461, 27.155], [-23.378, -7.686, 27.155], [-14.0, -0.34, 27.155], [-16.605, -1.564, 27.155], [-19.21, -2.789, 27.155], [-21.815, -4.013, 27.155], [-24.42, -5.237, 27.155], [-27.025, -6.461, 27.155], [-17.647, 0.884, 27.155], [-20.252, -0.34, 27.155], [-22.857, -1.564, 27.155], [-25.462, -2.789, 27.155], [-19.731, -8.91, 27.155], [-21.294, 2.108, 27.155], [-15.564, -4.013, 27.155], [-16.345, -5.849, 29.073], [-18.95, -7.074, 29.073], [-21.555, -8.298, 29.073], [-12.177, -0.952, 29.073], [-14.782, -2.176, 29.073], [-17.387, -3.401, 29.073], [-19.992, -4.625, 29.073], [-22.597, -5.849, 29.073], [-25.202, -7.074, 29.073], [-15.824, 0.272, 29.073], [-18.429, -0.952, 29.073], [-21.034, -2.176, 29.073], [-23.639, -3.401, 29.073], [-26.244, -4.625, 29.073], [-19.471, 1.496, 29.073], [-22.076, 0.272, 29.073]]}, "structure_relaxed_by_DFT": {"cell_angstrom": [[-8.336, 4.897, 0.0], [-8.336, -9.794, 0.0], [0.0, 0.0, 34.573]], "elements": ["O", "O", "O", "O", "O", "O", "Si", "Si", "Si", "O", "O", "O", "Si", "Si", "Si", "O", "O", "O", "O", "O", "O", "Si", "Si", "Si", "O", "O", "O", "Si", "Si", "Si", "O", "O", "O", "O", "O", "O", "O", "O", "O", "O", "O", "O", "Si", "Si", "Si", "O", "O", "O", "Si", "Si", "Si", "O", "O", "O", "O", "O", "O", "Si", "Si", "Si", "O", "O", "O", "Si", "Si", "Si", "O", "O", "O", "O", "O", "O", "O", "O", "O", "O", "O", "O", "Si", "Si", "Si", "O", "O", "O", "Si", "Si", "Si", "O", "O", "O", "O", "O", "O", "Si", "Si", "Si", "O", "O", "O", "Si", "Si", "Si", "O", "O", "O", "O", "O", "O", "O", "O", "O", "O", "O", "O", "Si", "Si", "Si", "O", "O", "O", "Si", "Si", "Si", "O", "O", "O", "O", "O", "O", "Si", "Si", "Si", "O", "O", "O", "Si", "Si", "Si", "O", "O", "O", "O", "O", "O", "Ir", "Ir", "Ir", "Ir", "Ir", "Ir", "Ir", "Ir", "Ir", "Ir", "Ir", "Ir", "Ir", "Ir", "Ir", "Ir", "Ir", "Ir", "Ir", "Ir", "Ir", "Ir", "Ir", "Ir", "Ir", "Ir", "Ir", "Ir", "Ir", "Ir", "Ir", "Ir", "Ir", "Ir", "Ir", "Ir", "Ir", "Ir", "Ir", "Ir", "Ir", "Ir", "Ir", "Ir", "Ir", "Ir", "Ir", "Ir", "Ir", "Ir", "Ir", "Ir", "Ir", "Ir", "Ir", "Ir", "Ir", "Ir", "Ir", "Ir", "Ir", "Ir", "Ir", "Ir"], "positions_angstrom": [[-13.863, -2.092, 5.5], [-5.527, 2.805, 5.5], [-5.527, -2.092, 5.5], [-7.74, -3.398, 6.55], [-7.74, -8.296, 6.55], [-7.74, 1.498, 6.55], [-8.752, -3.938, 7.697], [-8.752, -8.835, 7.697], [-8.752, 0.959, 7.697], [-9.179, -0.573, 7.425], [-9.18, -5.47, 7.425], [-0.844, -0.573, 7.425], [-13.265, -1.136, 6.72], [-13.265, -6.033, 6.72], [-4.929, -1.136, 6.72], [-13.737, -4.517, 6.678], [-5.401, 0.38, 6.678], [-5.401, -4.517, 6.678], [-14.009, -2.089, 7.857], [-5.673, 2.808, 7.857], [-5.673, -2.089, 7.857], [-14.497, -3.112, 6.639], [-6.161, 1.785, 6.639], [-6.161, -3.112, 6.639], [-10.084, -3.034, 7.692], [-10.084, -7.931, 7.692], [-10.084, 1.863, 7.692], [-10.458, -1.474, 7.845], [-10.458, -6.371, 7.845], [-2.122, -1.474, 7.845], [-11.669, -1.141, 6.838], [-11.669, -6.038, 6.838], [-3.333, -1.141, 6.838], [-7.99, -8.707, 9.103], [-7.99, 1.087, 9.103], [-7.99, -3.81, 9.103], [-10.878, -1.165, 9.364], [-10.878, -6.062, 9.364], [-2.543, -1.165, 9.364], [-14.089, -3.881, 10.438], [-5.753, 1.016, 10.438], [-5.753, -3.881, 10.438], [-15.674, -4.156, 10.53], [-7.338, 0.741, 10.53], [-7.338, -4.156, 10.53], [-7.6, -5.707, 10.88], [-7.6, 4.087, 10.88], [-7.6, -0.81, 10.88], [-11.242, -1.03, 10.928], [-11.242, -5.927, 10.928], [-2.906, -1.03, 10.928], [-11.613, -4.384, 11.217], [-3.278, 0.513, 11.217], [-11.613, 0.513, 11.217], [-12.52, -1.937, 11.312], [-12.52, -6.834, 11.312], [-4.184, -1.937, 11.312], [-12.93, -3.488, 11.488], [-4.594, 1.408, 11.488], [-4.594, -3.488, 11.488], [-8.035, -8.143, 11.67], [-8.035, 1.65, 11.67], [-8.035, -3.246, 11.67], [-8.396, -1.706, 11.965], [-8.396, -6.602, 11.965], [-8.396, 3.191, 11.965], [-9.984, -1.459, 11.833], [-9.984, -6.356, 11.833], [-1.648, -1.459, 11.833], [-13.501, -3.77, 12.975], [-5.129, 1.138, 12.992], [-5.137, -3.73, 12.99], [-7.949, -6.212, 13.46], [-7.949, 3.579, 13.463], [-7.951, -1.332, 13.468], [-11.363, -3.896, 14.466], [-3.066, 1.002, 14.629], [-11.405, 1.016, 14.625], [-12.959, -4.156, 14.441], [-4.653, 0.752, 14.483], [-4.655, -4.134, 14.47], [-4.991, -5.694, 14.716], [-13.281, -5.703, 14.775], [-4.986, -0.8, 14.787], [-8.482, -1.058, 14.968], [-8.467, -5.953, 14.966], [-8.47, 3.855, 14.965], [-8.87, -4.403, 15.169], [-8.882, -9.288, 15.154], [-8.889, 0.492, 15.143], [-9.781, -1.958, 15.312], [-9.778, -6.836, 15.302], [-9.767, 2.954, 15.31], [-10.177, -3.514, 15.491], [-10.154, -8.384, 15.56], [-10.151, 1.407, 15.557], [-13.715, -3.259, 15.551], [-5.452, 1.643, 15.566], [-5.459, -3.26, 15.567], [-5.672, -6.602, 15.867], [-5.685, 3.203, 15.91], [-5.706, -1.706, 15.919], [-7.261, -6.354, 15.958], [-7.264, 3.504, 15.973], [-7.286, -1.408, 15.994], [-10.711, -3.739, 16.99], [-2.18, 1.249, 17.123], [-10.509, 1.229, 17.117], [-13.345, -1.323, 17.277], [-13.389, -6.256, 17.348], [-5.071, -1.373, 17.36], [-9.763, -3.508, 19.43], [-9.772, -8.495, 19.663], [-9.747, 1.268, 19.653], [-11.03, -3.954, 18.551], [-2.63, 0.943, 18.638], [-10.945, 0.924, 18.634], [-11.303, -0.638, 18.789], [-11.34, -5.512, 18.824], [-2.969, -0.626, 18.778], [-6.95, -5.548, 19.624], [-15.264, -5.598, 19.959], [-6.879, -0.693, 19.744], [-15.844, -4.697, 18.692], [-7.309, 0.534, 18.723], [-7.438, -4.546, 18.388], [-7.682, -6.971, 19.502], [-7.738, 2.827, 20.13], [-7.65, -2.047, 19.42], [-8.179, -8.464, 19.691], [-8.177, 1.315, 19.899], [-8.172, -3.552, 19.493], [-12.306, -3.054, 18.981], [-3.925, 1.832, 19.023], [-3.894, -3.068, 19.02], [-12.659, -1.502, 18.72], [-12.668, -6.421, 18.773], [-4.299, -1.53, 18.764], [-5.38, -5.818, 19.798], [-13.697, -5.891, 19.908], [-5.315, -0.98, 19.907], [-15.811, -4.382, 20.986], [-7.616, 0.152, 20.991], [-7.6, -4.499, 20.729], [-18.243, -5.253, 23.254], [-20.794, -6.448, 23.228], [-23.361, -7.695, 23.215], [-13.996, -0.348, 23.246], [-16.668, -1.552, 23.223], [-19.238, -2.795, 23.224], [-21.799, -3.994, 23.256], [-24.497, -5.263, 23.131], [-27.054, -6.476, 23.232], [-17.716, 0.889, 23.241], [-20.273, -0.335, 23.218], [-22.861, -1.597, 23.249], [-25.525, -2.754, 23.254], [-19.758, -8.905, 23.216], [-21.316, 2.126, 23.237], [-15.544, -3.986, 23.137], [-16.342, -5.829, 24.995], [-19.008, -7.087, 25.033], [-21.573, -8.293, 25.015], [-12.169, -0.935, 25.018], [-14.873, -2.219, 24.984], [-17.388, -3.396, 24.991], [-20.017, -4.62, 25.039], [-22.66, -5.856, 24.985], [-25.162, -7.025, 24.979], [-15.849, 0.275, 24.994], [-18.469, -0.957, 25.016], [-21.029, -2.156, 25.028], [-23.693, -3.415, 24.993], [-26.27, -4.626, 24.997], [-19.522, 1.487, 25.02], [-22.113, 0.274, 24.992], [-18.195, -5.236, 26.905], [-20.8, -6.46, 26.905], [-23.405, -7.684, 26.905], [-14.027, -0.339, 26.905], [-16.632, -1.563, 26.905], [-19.237, -2.787, 26.905], [-21.842, -4.011, 26.905], [-24.447, -5.236, 26.905], [-27.052, -6.46, 26.905], [-17.674, 0.886, 26.905], [-20.279, -0.339, 26.905], [-22.884, -1.563, 26.905], [-25.489, -2.787, 26.905], [-19.758, -8.908, 26.905], [-21.321, 2.11, 26.905], [-15.59, -4.011, 26.905], [-16.372, -5.848, 28.822], [-18.977, -7.072, 28.822], [-21.582, -8.296, 28.822], [-12.204, -0.951, 28.822], [-14.809, -2.175, 28.822], [-17.414, -3.399, 28.822], [-20.019, -4.624, 28.822], [-22.624, -5.848, 28.822], [-25.229, -7.072, 28.822], [-15.851, 0.273, 28.822], [-18.456, -0.951, 28.822], [-21.061, -2.175, 28.822], [-23.666, -3.399, 28.822], [-26.271, -4.624, 28.822], [-19.498, 1.498, 28.822], [-22.103, 0.273, 28.822]]}, "notes_on_the_results": {"warnings": ["The face's reconstructions come from short searches, so the film or the bare face may prefer yet another."], "why_null": "Values of work_of_adhesion_J_per_m2, work_to_part_J_per_m2, work_to_part_before_sides_relax_J_per_m2, work_to_part_by_PET_MAD_J_per_m2, given_back_as_sides_relax_J_per_m2, contact_angle_degrees, first_layer_above_highest_ceramic_atom_angstrom, first_layer_to_nearest_ceramic_atom, electron_barrier_with_HSE06_edges_eV and barrier_range_over_the_middle_atoms_eV that aren't known to be sound are left out."}, "run_times": ["search of a film's placings with PET-MAD (208 atoms): 158 s on 16 vCPUs (AMD EPYC).", "r²SCAN+rVV10 relaxation of a slab, 5 runs (64 to 208 atoms): 93 to 1,054 s each on 16 vCPUs (AMD EPYC, Intel Xeon).", "r²SCAN+rVV10 single point of a bare slab, 2 runs (144 atoms): 74 to 85 s each on 16 vCPUs (Intel Xeon).", "r²SCAN+rVV10 single point of a bare film in the DFT code, 2 runs (64 atoms): 76 to 221 s each on 16 vCPUs (AMD EPYC, Intel Xeon).", "r²SCAN+rVV10 single point of a joined cell, 2 runs (208 atoms): 146 to 162 s each on 32 vCPUs (Intel Xeon).", "r²SCAN+rVV10 single point of a crystal (12 atoms): 11 s on 16 vCPUs (Intel Xeon).", "HSE06 single point of a crystal (12 atoms): 13 s on 16 vCPUs (AMD EPYC).", "search of a film's placings with PET-MAD (208 atoms): 188 s on 16 vCPUs (Intel Xeon).", "r²SCAN+rVV10 relaxation of a joined cell (208 atoms): 423 s on 32 vCPUs (AMD EPYC).", "r²SCAN+rVV10 relaxation of a bare slab, 2 runs (144 atoms): 220 to 354 s each on 16 vCPUs (Intel Xeon).", "r²SCAN+rVV10 relaxation of a bare film in the DFT code, 2 runs (64 atoms): 320 to 733 s each on 16 vCPUs (AMD EPYC, Intel Xeon)."]}